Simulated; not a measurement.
{"formula": "K2UMoO6", "space_group": "I4/mmm", "property": "effective masses", "method": {"name": "r²SCAN+U without spin–orbit coupling or phonons, as the bare bands' conductivity masses, averaged over each edge's carriers at 300 K", "program": "The DFT code and BoltzTraP2 26.3.1"}, "notes": ["A carrier's mass is the harmonic mean over directions.", "The distance to the next band is the least at one k-point, among the states within 0.1 eV of the edge.", "The moments are held in their order, which a real crystal may have lost at 300 K. Another order, even of nearly the same energy, can halve or double a heavy mass.", "These masses can depend strongly on the U, and with the same U two codes differed by a quarter in one of our tests. Real carriers in such a crystal may hop as small polarons, which are left out.", "In reality an actinide's 5f bands are much changed by spin–orbit coupling and by correlation, which are left out, so the figures for any edge that is made of them are only a rough guide.", "The remaining notes are on the crystal's structure and ground state.", "The gap in r²SCAN+U may be too narrow, but a U on Mo or W can also open a gap in a crystal that is really a metal.", "r²SCAN+U can choose the wrong magnetic order, or give one to a crystal that really has none.", "With a U, an order of the d orbitals can distort a crystal far more than it really does."], "caution": "Some of these results are doubtful; see the notes after them.", "structure": {"cell": {"a": 5.83, "c": 8.268}, "sites": [["K", "4d", 0, 0.5, 0.25], ["U", "2a", 0, 0, 0], ["Mo", "2b", 0, 0, 0.5], ["O", "4e", 0, 0, 0.246], ["O", "8h", 0.2572, 0.2572, 0]], "relaxed_in": "r²SCAN+U (U = 1 eV on uranium and 2.7 eV on Mo)", "starting_structure": "a calculated one from the Alexandria database"}, "values": {"electron_mass_mₑ": 1.9, "electron_masses_by_direction_mₑ": {"in the ab plane": 1.3, "along c": 48}, "electron_density_of_states_mass_mₑ": 5.1, "effective_density_of_conduction_states_at_300_K_per_cm3": 2.9e+20, "distance_to_the_next_conduction_band_of_its_spin_eV": 0.11, "hole_mass_mₑ": 4.2, "hole_masses_by_direction_mₑ": {"in the ab plane": 4.8, "along c": 3.3}, "hole_density_of_states_mass_mₑ": 5.2, "effective_density_of_valence_states_at_300_K_per_cm3": 2.9e+20, "distance_to_the_next_valence_band_of_its_spin_eV": 0.0}, "ground_state": {"method": "r²SCAN+U", "program": "dft", "energy_above_hull_meV_per_atom": 77, "magnetic_order": "antiferromagnetic"}, "notes_on_the_results": {"notes": ["The magnetic cell is twice as large as the crystal's primitive cell. That folds the bands, so the next band can be the same one, brought from another wavevector.", "The remaining notes are on the crystal's structure and ground state.", "The crystal's structure is within 0.1 Å of space group Fm-3m.", "The crystal's relaxation began in space group Fm-3m with 10 atoms in the primitive cell, and didn't keep that symmetry."], "on_the_method": {"known_error": "We have no test on magnets or on bands as narrow as its holes', whose masses depend strongly on the functional and the U, and whose real carriers often hop as small polarons."}}, "run_times": {"this_property": ["r²SCAN+U single point with band energies, 5 runs (20 atoms, 150 k-points, spin-polarised): from 67 s (bands at 63 k-points) to 3.0 min (bands at 320 k-points) on 16 vCPUs (Intel Xeon), summing to 11 min.", "BoltzTraP2, band interpolation and Boltzmann transport (20 atoms, 12 bands, 568 irreducible k-points): 6 s on 4 vCPUs (Intel Xeon).", "Together these used 2.9 vCPU-hours."]}}